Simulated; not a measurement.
{"formula": "C6H14N2O9", "space_group": "C2/c", "property": "refractive index and optical absorption", "method": {"name": "r²SCAN+rVV10 by independent particles, moved to HSE06's gap, without excitons, local fields, phonons or spin–orbit coupling", "program": "dft", "known_error": "In our tests on three crystals of molecules or rare-gas atoms the refractive index was 6 to 9% too high, partly because their relaxed cells are denser than the measured ones."}, "notes": ["Local fields, which are strong in a molecule or a molecular ion, would lower the index most along its bonds, and can halve the birefringence, though they hardly changed a carbonate's.", "The onsets rest on HSE06's gap, which is too narrow in such crystals, and leave out excitons, which lower a real edge and so take back much of that error, or reverse it. In our two tests, that gap lay 0.3 and 0.4 eV above the measured edge of absorption.", "Coordinates of k are in the reciprocal axes of the conventional cell.", "The remaining notes are on the crystal's structure and ground state.", "In a crystal of molecules, the gap in r²SCAN+rVV10 was typically 35 to 45% narrower than by G₀W₀ in our tests."], "caution": "Some of these results are doubtful; see the notes after them.", "values": {"refractive_index_at_long_wavelengths": 1.54, "electronic_permittivity": 2.38, "refractive_index_at_589_nm": 1.56, "refractive_index_at_589_nm_by_polarisation": {"nearly perpendicular to the bc plane": 1.43, "along b": 1.56, "at 5° from c": 1.67}, "birefringence_at_long_wavelengths": 0.224, "birefringence_at_589_nm": 0.237, "abbe_number": 59, "onset_of_direct_absorption_at_1_per_μm_eV": 5.49, "onset_above_band_gap_eV": 0.37, "onset_of_direct_absorption_at_10_per_μm_eV": 6.54, "direct_absorption_at_589_nm_per_μm": 0, "efficiency_of_an_ideal_solar_cell_0.5_μm_thick_by_direct_absorption_percent": 0.0}, "structure": {"cell": {"a": 17.284, "b": 5.665, "c": 13.9, "beta": 127.36}, "sites": [["C", "8f", 0.1082, 0.0401, 0.15], ["C", "8f", 0.1128, 0.2084, 0.6071], ["C", "8f", 0.2156, 0.3533, 0.9687], ["H", "8f", 0.0407, 0.273, 0.2412], ["H", "8f", 0.0668, 0.409, 0.8525], ["H", "8f", 0.1025, 0.147, 0.8343], ["H", "8f", 0.1069, 0.4588, 0.1342], ["H", "8f", 0.1027, 0.1913, 0.9562], ["H", "8f", 0.2251, 0.4398, 0.9064], ["H", "8f", 0.226, 0.4834, 0.0334], ["O", "4e", 0, 0.3781, 0.25], ["O", "8f", 0.1041, 0.055, 0.2364], ["O", "8f", 0.1059, 0.3784, 0.666], ["O", "8f", 0.1086, 0.2096, 0.092], ["O", "8f", 0.1213, 0.2335, 0.5272], ["N", "8f", 0.1142, 0.2666, 0.8982]], "relaxed_in": "r²SCAN+rVV10", "starting_structure": "a measured one from the Crystallography Open Database"}, "ground_state": {"method": "r²SCAN+rVV10", "program": "dft", "energy_above_hull_meV_per_atom": 101, "magnetic_order": "none"}, "notes_on_the_results": {"notes": ["Every transition is moved up by 1.40 eV, which makes the least direct gap 5.33 eV, as in HSE06. The band gap in HSE06 is 5.12 eV, and without phonons nothing is absorbed between the two.", "The transition across r²SCAN+rVV10's least direct gap, at the zone-boundary point k = (1, 0, 0), is forbidden or nearly so: its Kane energy 2|p|²/m is under 0.01 eV. The first transition at that point whose mean Kane energy is 1 eV or more lies 1.85 eV higher.", "Some polarisation reaches 1 per μm at 5.46 eV, but from 5.66 to 5.98 eV none does, and only at 6.48 eV do they all. The first polarisation lies at 53° from c and the last along b, 90° apart. In between, the strongest absorption falls back to 0.00 per μm, at 5.84 eV.", "Up to 12 eV, the mean ε₂, smoothed by 0.1 eV, has peaks of 1.1 at 6.7 eV, 2.8 at 7.3 eV, 1.6 at 9.5 eV and 2.1 at 10.5 eV.", "A weaker band lies below the main absorption, and the onset at 1 per μm may be either's."]}, "run_times": {"this_property": ["HSE06 single point with band energies (62 atoms, 16 k-points, bands at 4 k-points): 35 s on 16 vCPUs (AMD EPYC).", "r²SCAN+rVV10 single point with independent-particle optics (62 atoms, 30 k-points, 241 bands, k·p interpolation between the k-points): 29 s on 16 vCPUs (Intel Xeon).", "r²SCAN+rVV10 single point with independent-particle optics (62 atoms, 30 k-points, 1 k-point for the optics, 90 empty bands): 34 s on 16 vCPUs (Intel Xeon).", "Together these used 26 vCPU-minutes."]}}